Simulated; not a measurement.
{"title": "Pt dissolved in θ-TaN", "series": ["Guests in θ-TaN, between the sites", "Guests in θ-TaN, on the N site", "Guests in θ-TaN, on the Ta site", "Pt in conducting nitrides, between the sites", "Pt in conducting nitrides, on a metal's site", "Pt in conducting nitrides, on a non-metal's site"], "method": "Plane-wave PAW DFT in our DFT code, in a neutral periodic cell of the ideal crystal, of fixed size, at 0 K, with no zero-point energy or spin–orbit coupling. The learned potentials PET-MAD-S 1.6 and PET-OMat-S 1.0 proposed starting structures, and give none of the values. r²SCAN relaxed them with quicker settings: a 2×2×2 k-mesh, a smearing of 0.2 eV, coarser grids, larger cores for a host's late metals, and plane waves that fade out around 390 eV. r²SCAN's energies are single points at those structures, on a 6×6×6 mesh (interpolated from a coarser one) with that cutoff at 570 eV and a search for lower electronic and magnetic states, and are extrapolated from a smearing of 0.1 eV to none. PBEsol, RPBE and optB86b-vdW gave single points on the coarse mesh, with spin only where r²SCAN has moments and with those structures stretched to each one's own lattice, and take r²SCAN's correction for the mesh. Tantalum has 13 valence electrons.", "definitions": "A solution energy is that of putting one guest atom in the crystal, and is positive where that costs energy. The guest comes from face-centred cubic Pt. A removed host atom goes to a reservoir at either of two limits. Each is where the host meets that pure element (body-centred cubic Ta; N₂ gas) or, if that comes first, where the other element's vacancies cost nothing. Each method has its own limits, which are named as in r²SCAN. These are outer bounds, which ignore antisites, the host's other compounds and any that the guest would form. A relaxation volume is by how much the defect would swell the crystal at a fixed shape (which the bulk modulus also assumes), from the cell's pressure. The strain energy is roughly what that swelling would take off the solution energy, and hasn't been taken off. A route's highest saddle includes the making of any vacancy, and so is its activation energy in equilibrium, along its easiest direction. Routes and sites that aren't listed aren't compared, and may be lower.", "known_errors": "These solution energies haven't been checked against measurements. Interstitials' barriers in compounds haven't been checked against measurements. In compounds, activation energies were on average 51% off the measured ones, and 9 of 10 were too high. That misses our mark for the values. In tests, a final mesh 1.6 times as dense moved 9 solution energies by 0.03 eV on average (0.9% of their size, and 0.06 eV at most). Cells of twice the size moved 15 solution energies by 0.05 eV on average (1.4% of their size, and 0.19 eV at most). VASP in our DFT code's place moved 9 solution energies by 0.01 eV on average (0.3% of their size, and 0.03 eV at most).", "doubts": ["Some of these results are doubtful; see the notes after them."], "host": {"name": "θ-TaN", "structure": "WC type", "space_group": "P-6m2 (187)", "r²SCAN lattice constants, Å": [2.936, 2.936, 2.885], "r²SCAN bulk modulus, GPa": 357, "supercell": "128 sites, at least 11.54 Å from their images", "formation energy, eV per atom": {"r²SCAN": -1.33, "PBEsol": -1.33, "RPBE": -0.94, "optB86b-vdW": -1.33}, "r²SCAN mean Bader charges, e": {"Ta": 1.66, "N": -1.66}, "r²SCAN chemical potentials, in eV from the pure elements'": {"Ta-rich": {"Ta": 0.0, "N": -2.65}, "N-rich": {"Ta": -2.65, "N": 0.0}}}, "sites": {"on the Ta site": {"solution energy, eV": {"against pure Ta": {"r²SCAN": 4.93, "PBEsol": 4.65, "RPBE": 4.39, "optB86b-vdW": 4.66}, "Ta-rich": {"r²SCAN": 4.93, "PBEsol": 4.65, "RPBE": 4.39, "optB86b-vdW": 4.66}, "N-rich": {"r²SCAN": 2.28, "PBEsol": 1.98, "RPBE": 2.5, "optB86b-vdW": 1.99}}, "agreement": "r²SCAN, PBEsol, RPBE and optB86b-vdW put its value against pure Ta from 4.39 to 4.93 eV, a spread of 11% of r²SCAN's value.", "in r²SCAN": {"guest's nearest atoms' distances, Å": {"N": [2.24, 2.24, 2.25, 2.58, 2.58, 2.58], "Ta": [2.63]}, "guest's Bader charge, e": -0.21, "guest's Bader volume, Å³": 16.5, "guest's moment, μB": 0.0, "relaxation volume, Å³": 2.0, "those distances in the perfect crystal, Å": {"N": [2.23, 2.23, 2.23, 2.23, 2.23, 2.23], "Ta": [2.88, 2.88]}, "guest's distance from the site, Å": 0.25, "largest move of a host atom, Å": 0.19, "strain energy of the fixed cell, eV": 0.0, "atoms around the guest (x y z from it, Å)": "N 0.00 1.85 1.27; N 1.60 -0.93 1.27; N -1.60 -0.93 1.27; N 1.60 -0.93 -1.80; N -1.60 -0.93 -1.80; N 0.00 1.85 -1.80; Ta 0.00 0.00 2.63; Ta 2.91 -0.03 -0.26; Ta 1.48 -2.51 -0.26; Ta -2.91 -0.03 -0.26; Ta 1.43 2.54 -0.26; Ta -1.48 -2.51 -0.26; Ta -1.43 2.54 -0.26; Ta 0.00 0.00 -3.03"}}, "on the N site": {"solution energy, eV": {"against pure N": {"r²SCAN": 10.27, "PBEsol": 10.2, "RPBE": 9.06, "optB86b-vdW": 10.02}, "Ta-rich": {"r²SCAN": 7.61, "PBEsol": 7.54, "RPBE": 7.17, "optB86b-vdW": 7.35}, "N-rich": {"r²SCAN": 10.27, "PBEsol": 10.2, "RPBE": 9.06, "optB86b-vdW": 10.02}}, "agreement": "r²SCAN, PBEsol, RPBE and optB86b-vdW put its value against pure N from 9.06 to 10.27 eV, a spread of 12% of r²SCAN's value.", "in r²SCAN": {"guest's nearest atoms' distances, Å": {"Ta": [2.41, 2.41, 2.41, 2.41, 2.41, 2.41], "N": [2.96, 2.96, 2.99, 2.99, 2.99, 2.99, 2.99, 2.99]}, "guest's Bader charge, e": -1.22, "guest's Bader volume, Å³": 16.4, "guest's moment, μB": 0.0, "relaxation volume, Å³": 18.0, "those distances in the perfect crystal, Å": {"Ta": [2.23, 2.23, 2.23, 2.23, 2.23, 2.23], "N": [2.88, 2.88]}, "guest's distance from the site, Å": 0.0, "largest move of a host atom, Å": 0.19, "strain energy of the fixed cell, eV": 0.26, "atoms around the guest (x y z from it, Å)": "Ta -1.60 0.92 -1.55; Ta 1.60 0.92 -1.55; Ta 0.00 -1.85 -1.55; Ta -1.60 0.92 1.55; Ta 1.60 0.92 1.55; Ta 0.00 -1.85 1.55; N 0.00 0.00 -2.96; N 0.00 0.00 2.96; N -1.53 2.57 0.00; N 1.53 2.57 0.00; N -2.99 0.03 0.00; N 2.99 0.03 0.00; N -1.46 -2.61 0.00; N 1.47 -2.61 0.00"}}, "added, as an interstitial": {"solution energy, eV": {"r²SCAN": 12.12, "PBEsol": 12.09, "RPBE": 11.27, "optB86b-vdW": 11.83}, "agreement": "r²SCAN, PBEsol, RPBE and optB86b-vdW put it from 11.27 to 12.12 eV, a spread of 7% of r²SCAN's value.", "in r²SCAN": {"form": "The guest is on a site of N, 0.03 Å from its centre. An atom of N (2.0 Å from the guest) lies off the sites, 1.89 Å from an atom of Ta.", "guest's nearest atoms' distances, Å": {"N": [2.04], "Ta": [2.41, 2.42, 2.43, 2.43, 2.47, 2.47]}, "guest's Bader charge, e": -1.01, "guest's Bader volume, Å³": 15.8, "guest's moment, μB": 0.0, "relaxation volume, Å³": 27.6, "atoms around the guest (x y z from it, Å)": "N 1.35 -0.78 -1.32; Ta -1.62 0.93 -1.52; Ta -1.60 0.92 1.57; Ta -0.02 -1.85 1.57; Ta 1.60 0.94 1.56; Ta 1.61 1.08 -1.54; Ta -0.13 -1.93 -1.54; N -0.02 0.01 2.98; N -1.54 2.58 0.01; N -3.01 0.04 0.01; N 1.52 2.61 0.02; N -1.51 -2.62 0.02; N -0.13 0.07 -3.03; N 1.45 -2.70 0.13; N 3.06 0.09 0.13", "strain energy of the fixed cell, eV": 0.61}}}, "compared": {"Ta-rich": {"lowest of these sites": {"r²SCAN": "Ta site", "PBEsol": "Ta site", "RPBE": "Ta site", "optB86b-vdW": "Ta site"}, "each route's highest saddle over the guest on its lowest site, eV": {"as an interstitial": {"r²SCAN": 10.22, "PBEsol": 10.17, "RPBE": 9.54, "optB86b-vdW": 10.01}, "by N vacancies": {"r²SCAN": 8.55, "PBEsol": 8.29, "RPBE": 7.98, "optB86b-vdW": 8.16}}, "lowest of these routes": {"r²SCAN": "by N vacancies", "PBEsol": "by N vacancies", "RPBE": "by N vacancies", "optB86b-vdW": "by N vacancies"}}, "N-rich": {"lowest of these sites": {"r²SCAN": "Ta site", "PBEsol": "Ta site", "RPBE": "Ta site", "optB86b-vdW": "Ta site"}, "each route's highest saddle over the guest on its lowest site, eV": {"as an interstitial": {"r²SCAN": 12.88, "PBEsol": 12.84, "RPBE": 11.43, "optB86b-vdW": 12.67}, "by N vacancies": {"r²SCAN": 16.51, "PBEsol": 16.3, "RPBE": 13.65, "optB86b-vdW": 16.16}}, "lowest of these routes": {"r²SCAN": "as an interstitial", "PBEsol": "as an interstitial", "RPBE": "as an interstitial", "optB86b-vdW": "as an interstitial"}}}, "notes_on_the_results": {"doubts": ["The route as an interstitial has doubts, which its own record lists.", "The route by N vacancies has doubts, which its own record lists."]}, "run_times": ["r²SCAN relaxation of the perfect supercell, in our DFT code (128 atoms): 56 s on 16 vCPUs (AMD EPYC).", "r²SCAN single points at the full cutoff, on the fine mesh with a search for lower electronic states, and on the coarse mesh, in our DFT code, 3 runs (128 atoms): 1,225 to 1,639 s each on 16 vCPUs (AMD EPYC, AMD EPYC 9755).", "single points in PBEsol, RPBE, optB86b-vdW, in our DFT code, 3 runs (128 atoms): 220 to 325 s each on 8 vCPUs (AMD EPYC, Intel Xeon).", "relaxations of a reference crystal or molecule in each functional, in our DFT code, 8 runs (1 to 2 atoms): 7 to 86 s each on 8 vCPUs (AMD EPYC, Intel Xeon).", "a search for single sites' forms with the learned potential PET-OMat-S 1.0, which only proposes structures, 2 runs (128 atoms): 92 to 108 s each on 4 vCPUs (AMD EPYC).", "r²SCAN relaxations of one site, in our DFT code, 2 runs (128 atoms): 103 to 192 s each on 8 vCPUs (Intel Xeon).", "a search for forms and paths with the learned potential PET-OMat-S 1.0, which only proposes structures, 2 runs (129 atoms): 4,929 to 5,337 s each on 8 vCPUs (AMD EPYC).", "a stretch of the search for the lowest path, which is many r²SCAN relaxations and elastic bands, in our DFT code, 12 runs (129 atoms): 3 to 4,365 s each on 16 vCPUs (AMD EPYC, Intel Xeon).", "a search for forms and paths with the learned potential PET-MAD-S 1.6, which only proposes structures (129 atoms): 5,929 s on 8 vCPUs (Intel Xeon).", "a stretch of the search for the lowest path, which is many r²SCAN relaxations and elastic bands, in our DFT code (129 atoms): 34 s on one H100.", "r²SCAN single points at the full cutoff, on the fine mesh with a search for lower electronic states, and on the coarse mesh, in our DFT code, 4 runs (129 atoms): 40 to 50 s each on one H100.", "single points in PBEsol, RPBE, optB86b-vdW, in our DFT code (129 atoms): 26 s on one H100."]}